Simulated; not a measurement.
{"formula": "Sc4Mg3Pd", "space_group": "P4/mmm", "property": "relaxed structure and formation energy", "method": {"name": "r²SCAN", "program": "dft", "known_error": "On alloys and other crystals with few anions or none in our tests, it missed measured formation enthalpies by 0.05 eV per atom and volumes by 1.5% on average. Its competing phases and elements may have used any of our builds. Put on one zero, their energies agreed within 0.13 meV per atom in nine of ten, but about one magnetic run in fifty ended in another state."}, "notes": ["A learned potential took the relaxation's first steps, and DFT finished it. No distortion of lower symmetry was looked for, except any that an order of spins or orbitals brings, so the crystal may be unstable against one.", "The hull is built from a list of measured and predicted phases of these elements, in the same method. Most of those were relaxed by a learned potential and then loosely by DFT, which in a few left the potential's cell as it was.", "In our tests the cohesive energies of 22 transition metals missed by 0.4 eV per atom on average, and a compound carries its elements' errors in proportion.", "The states at the Fermi level are averaged over about 0.1 eV.", "A label such as Sc1 counts that element's sites, in the structure's order.", "The formation energy is relative to hcp Sc (ferromagnetic in r²SCAN, unlike the real metal; the moments lower that metal by about 40 meV per Sc atom), hcp Mg and fcc Pd (ferromagnetic in r²SCAN, unlike the real metal; the moments lower that metal by about 10 meV per Pd atom).", "Our list of phases has no other structure of this formula, so none was compared."], "caution": "Some of these results are doubtful; see the notes after them.", "structure": {"cell": {"a": 3.441, "c": 14.71}, "sites": [["Sc", "2g", 0, 0, 0.1326], ["Sc", "2g", 0, 0, 0.3956], ["Mg", "1c", 0.5, 0.5, 0], ["Mg", "2h", 0.5, 0.5, 0.2618], ["Pd", "1d", 0.5, 0.5, 0.5]], "relaxed_in": "r²SCAN", "before_relaxation": {"source": "a calculated one from the Alexandria database", "space_group": "P4/mmm", "cell": {"a": 3.458, "c": 14.573}, "sites": [["Sc", "2g", 0, 0, 0.1321], ["Sc", "2g", 0, 0, 0.3941], ["Mg", "1c", 0.5, 0.5, 0], ["Mg", "2h", 0.5, 0.5, 0.261], ["Pd", "1d", 0.5, 0.5, 0.5]]}}, "values": {"formation_energy_eV_per_atom": -0.252, "energy_above_hull_meV_per_atom": 25, "cohesive_energy_eV_per_atom": 3.42, "band_gap_eV": 0.0, "states_at_fermi_level_per_eV_per_atom": 0.69, "unenhanced_sommerfeld_coefficient_mJ_per_K2_per_mol_of_atoms": 1.63, "density_g_per_cm3": 3.42, "volume_Å3_per_atom": 21.77, "magnetic_order": "antiferromagnetic", "kind_of_order_is_decided_in_this_method": false, "net_moment_μB_per_formula_unit": 0.0, "dimensions_of_bonding": 3, "is_polar": false, "nearest_neighbours_Å": {"Sc–Pd": 2.88, "Sc–Mg": 3.09}, "neighbours": {"Sc1": "8 Mg (4 at 3.09 and 4 at 3.12 Å) and 4 Sc at 3.44 Å", "Sc2": "4 Pd at 2.88 Å, 5 Sc (1 at 3.07 and 4 at 3.44 Å) and 4 Mg at 3.13 Å", "Mg1": "8 Sc at 3.12 Å and 4 Mg at 3.44 Å", "Mg2": "8 Sc (4 at 3.09 and 4 at 3.13 Å), 4 Mg at 3.44 Å and 1 Pd at 3.50 Å", "Pd": "8 Sc at 2.88 Å, 4 Pd at 3.44 Å and 2 Mg at 3.50 Å"}, "lowest_mixture_of_other_formulas": [{"formula": "Sc5Mg4Pd2", "space_group": "Pbam", "share_of_atoms": 0.635, "formation_energy_eV_per_atom": -0.387, "structure_is_by_analogy": true}, {"formula": "Sc4Mg3", "space_group": "I4/mmm", "share_of_atoms": 0.337, "formation_energy_eV_per_atom": -0.036, "structure_is_from": "Alexandria"}, {"formula": "Sc2Pd", "space_group": "Fd-3m", "share_of_atoms": 0.029, "formation_energy_eV_per_atom": -0.662, "structure_is_from": "the Materials Project"}], "energy_above_that_mixture_meV_per_atom": 25}, "notes_on_the_results": {"notes": ["The magnetic order is undecided, since the lowest states are too close to rank with confidence. DFT often gives a metal weak moments that the real one lacks, so this one's may not be real."]}, "run_times": {"relaxation_and_ground_state": ["The learned potential PET-MAD, first guess at the structure, which DFT may not use (8 atoms): 15 s on 4 vCPUs (AMD EPYC).", "r²SCAN single point, 14 runs: from 8 s (8 atoms, 196 k-points, light settings) to 50 s (8 atoms, 512 k-points, spin-polarised) on 4 vCPUs (AMD EPYC), summing to 6.4 min.", "r²SCAN single point, 4 runs (16 atoms, 128 k-points, spin-polarised, light settings): 13 to 25 s each on 16 vCPUs (AMD EPYC), summing to 88 s.", "r²SCAN relaxation (8 atoms, 256 k-points, spin-polarised, 6 steps): 19 s on 16 vCPUs (AMD EPYC).", "r²SCAN single point with band energies (8 atoms, 512 k-points, bands at 141 k-points, spin-polarised): 22 s on 16 vCPUs (AMD EPYC).", "Together these used 61 vCPU-minutes."]}}